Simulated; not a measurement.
{"formula": "ZnGa2Te3S", "space_group": "P1", "property": "Seebeck coefficient against doping and temperature", "of": {"carriers": "holes"}, "method": {"name": "Boltzmann equation at a constant relaxation time, on HSE06's bands with spin–orbit coupling, as our own script fitted them to its levels and r²SCAN's", "program": "The DFT code and BoltzTraP2 26.3.1", "known_error": "In our only tests with gaps over 1 eV in r²SCAN, on three oxides and TiCoSb, whose gaps reach 2.2 eV, it fell short of all 14 measured coefficients, typically by a third."}, "notes": ["BoltzTraP2 interpolated the bands from 640 k-points that symmetry leaves distinct, and misses further points near the edges by about 1 meV.", "Each mass is that of one parabolic band with as many holes and the same conductivity or Seebeck coefficient.", "The values without an axis are for grains of all orientations side by side. In so low a symmetry the axes are the conductivity's principal ones, which are found anew at each doping and temperature.", "While one sign of carrier conducts, the coefficient depends on how the relaxation time changes with energy, and not on its length. The second set of values has scattering in proportion to the density of states, which in doped crystals missed measurements by more, nearly always falling short, and sometimes had the wrong sign.", "Doping only moves the Fermi level in the static crystal's bands, which is crude at 10²¹ per cm³. Phonon drag and polarons are left out, and whether the crystal can be so doped or so heated isn't calculated.", "The remaining notes are on the crystal's structure and ground state.", "The gap in r²SCAN+rVV10 is typically 20 to 30% too narrow, by our tests.", "With spin–orbit coupling a gap in r²SCAN+rVV10 is usually too narrow, so it needn't be nearer the real one than the gap without."], "caution": "Some of these results are doubtful; see the notes after them.", "values": {"net_doping_per_cm3": [1e+18, 1e+19, 1e+20, 1e+21], "seebeck_coefficient_microvolt_per_K": {"300 K": [414, 227, 98, 53], "600 K": [551, 357, 193, 95], "900 K": [644, 448, 265, 125]}, "seebeck_coefficient_with_scattering_by_density_of_states_microvolt_per_K": {"300 K": [333, 150, 30, 10], "600 K": [444, 251, 87, 22], "900 K": [521, 324, 145, 39]}, "seebeck_coefficient_by_axis_microvolt_per_K": {"best conducting": {"300 K": [413, 226, 93, 54], "600 K": [546, 352, 187, 95], "900 K": [638, 442, 260, 124]}, "second": {"300 K": [411, 225, 99, 51], "600 K": [550, 357, 193, 93], "900 K": [644, 447, 265, 126]}, "third": {"300 K": [434, 250, 122, 55], "600 K": [590, 395, 225, 98], "900 K": [676, 479, 291, 130]}}, "conductivity_over_relaxation_time_1e18_per_ohm_m_s": {"300 K": [0.065, 0.62, 4.8, 35], "600 K": [0.049, 0.48, 4.3, 33], "900 K": [0.041, 0.4, 3.8, 31]}, "conductivity_over_relaxation_time_by_axis_1e18_per_ohm_m_s": {"best conducting": {"300 K": [0.11, 1.0, 7.7, 52], "600 K": [0.079, 0.78, 6.7, 50], "900 K": [0.063, 0.63, 5.9, 46]}, "second": {"300 K": [0.076, 0.72, 5.5, 40], "600 K": [0.057, 0.56, 5.0, 38], "900 K": [0.047, 0.47, 4.4, 35]}, "third": {"300 K": [0.012, 0.12, 1.2, 13], "600 K": [0.012, 0.12, 1.2, 12], "900 K": [0.012, 0.12, 1.2, 11]}}, "undoped_seebeck_coefficient_microvolt_per_K": {"900 K": -422}, "undoped_seebeck_coefficient_with_scattering_by_density_of_states_microvolt_per_K": {"900 K": -832}, "undoped_seebeck_coefficient_by_axis_microvolt_per_K": {"best conducting": {"900 K": -349}, "second": {"900 K": -404}, "third": {"900 K": -682}}, "undoped_conductivity_over_relaxation_time_1e18_per_ohm_m_s": {"900 K": 0.00012}, "undoped_conductivity_over_relaxation_time_by_axis_1e18_per_ohm_m_s": {"best conducting": {"900 K": 0.00017}, "second": {"900 K": 0.00014}, "third": {"900 K": 5.8e-05}}, "undoped_carriers_of_each_sign_per_cm3": {"900 K": 890000000000000.0}, "fermi_level_below_the_valence_band_top_eV": {"300 K": [-0.06, 0.01, 0.11, 0.32], "600 K": [-0.19, -0.07, 0.08, 0.3], "900 K": [-0.36, -0.18, 0.02, 0.27]}, "conductivity_mass_in_electron_masses": {"300 K": [0.43, 0.46, 0.59, 0.81], "600 K": [0.57, 0.58, 0.66, 0.85], "900 K": [0.69, 0.7, 0.74, 0.92]}, "seebeck_mass_in_electron_masses": {"300 K": [0.54, 0.56, 0.75, 1.8], "600 K": [0.78, 0.8, 0.97, 1.7], "900 K": [1.1, 1.1, 1.2, 1.6]}, "highest_power_factor_over_relaxation_time_1e10_W_per_m_K2_s": {"300 K": 9.7, "600 K": 30, "900 K": 48}, "doping_at_that_power_factor_per_cm3": {"300 K": 1e+21, "600 K": 1e+21, "900 K": 9e+20}, "seebeck_coefficient_at_that_power_factor_microvolt_per_K": {"300 K": 53, "600 K": 95, "900 K": 132}, "with_a_coefficient_of_at_least_100_microvolt_per_K": {"highest_power_factor_over_relaxation_time_1e10_W_per_m_K2_s": {"300 K": 4.5, "600 K": 29}, "doping_at_that_power_factor_per_cm3": {"300 K": 9e+19, "600 K": 9e+20}, "seebeck_coefficient_at_that_power_factor_microvolt_per_K": {"300 K": 100, "600 K": 101}}, "gap_of_these_bands_eV": 1.68}, "structure": {"cell": {"a": 5.817, "b": 5.843, "c": 6.986, "alpha": 114.53, "beta": 113.03, "gamma": 91.38}, "sites": [["Zn", "1a", 0, 0, 0], ["Ga", "1a", 0.5345, 0.5364, 0.0028], ["Ga", "1a", 0.7601, 0.3014, 0.5267], ["Te", "1a", 0.147, 0.1331, 0.7376], ["Te", "1a", 0.3871, 0.8898, 0.2806], ["Te", "1a", 0.9236, 0.4291, 0.2779], ["S", "1a", 0.6452, 0.6459, 0.7617]], "relaxed_in": "r²SCAN+rVV10", "starting_structure": "a calculated one from the Open Quantum Materials Database"}, "ground_state": {"method": "r²SCAN+rVV10", "program": "dft", "energy_above_hull_meV_per_atom": 29, "magnetic_order": "none"}, "notes_on_the_results": {"notes": ["The bands are r²SCAN's, corrected by a fit to HSE06's own levels at 46 k-points. Near the edges the fit misses a point that is left out of it by about 3 meV, on average.", "The bands have a gap of 1.68 eV, against a gap of 1.28 eV in r²SCAN with spin–orbit coupling.", "Within 0.3 eV of their top, the valence bands have maxima at Γ (one valley) and at Γ (one valley, 0.20 eV lower).", "The undoped values hang on the gap, and the coefficient above all on the assumption that electrons and holes have the same relaxation time. At 900 K they hold only for a perfect crystal, since a real one's defects can outnumber so few carriers. At 900 K the coefficient can be tens of μV/K off, since the sums count no state over 18 kT from the Fermi level. At 300 and 600 K the gap is too wide for the sums to give them.", "The highest power factor is sought among the dopings of 10¹⁷ to 10²¹ per cm³ that give the coefficient the carriers' own sign, and leave the Fermi level within 0.5 eV of the gap. At 300 and 600 K it is still rising at one of those limits. At 300 and 600 K its coefficient is under 100 μV/K in size, so the carriers' own conduction of heat would leave a poor thermoelectric."]}, "run_times": {"this_property": ["r²SCAN single point (7 atoms, 4×4×4 k-mesh): 15 s on 4 vCPUs (AMD EPYC).", "r²SCAN single point (7 atoms, 240 k-points): 13 s on 16 vCPUs (AMD EPYC).", "r²SCAN single point with band energies (7 atoms, 4×4×4 k-mesh, bands at 196 k-points): 15 s on 16 vCPUs (AMD EPYC).", "r²SCAN single point with band energies (7 atoms, 4×4×4 k-mesh, bands at 30 k-points): 20 s on 4 vCPUs (AMD EPYC).", "r²SCAN+SOC single point with band energies, 7 runs (7 atoms, 4×4×4 k-mesh): from 18 s (bands at 14 k-points) to 64 s (bands at 122 k-points) on 16 vCPUs, summing to 5.2 min.", "Gaussian-process model of a hybrid's correction to the bands, 3 runs: 3 to 4 s each on 4 vCPUs (Intel Xeon), summing to 11 s.", "HSE06+SOC single point with band energies, 2 runs (7 atoms, 3×3×3 k-mesh, light settings): 2.0 min (bands at 18 k-points) and 3.2 min (bands at 14 k-points) on 16 vCPUs (Intel Xeon).", "BoltzTraP2, band interpolation and Boltzmann transport (7 atoms, 14 bands, 640 irreducible k-points): 12 s on 4 vCPUs (Intel Xeon).", "BoltzTraP2, band interpolation and search for valleys (7 atoms, 14 bands, 640 irreducible k-points): 9 s on 4 vCPUs (Intel Xeon).", "Together these used 3.0 vCPU-hours."]}}